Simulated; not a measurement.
{"formula": "Ba2Ag3GaAl4", "space_group": "P-4m2", "property": "relaxed structure and formation energy", "method": {"name": "r²SCAN", "program": "dft", "known_error": "On alloys and other crystals with few anions or none in our tests, it missed measured formation enthalpies by 0.05 eV per atom and volumes by 1.5% on average. Its competing phases and elements may have used any of our builds. Put on one zero, their energies agreed within 0.13 meV per atom in nine of ten, but about one magnetic run in fifty ended in another state."}, "notes": ["A learned potential took the relaxation's first steps, and DFT finished it. No distortion of lower symmetry was looked for, except any that an order of spins or orbitals brings, so the crystal may be unstable against one.", "The hull is built from a list of measured and predicted phases of these elements, in the same method. Most of those were relaxed by a learned potential and then loosely by DFT, which in a few left the potential's cell as it was.", "In our tests the cohesive energies of 22 transition metals missed by 0.4 eV per atom on average, and a compound carries its elements' errors in proportion.", "The states at the Fermi level are averaged over about 0.1 eV.", "A label such as Ag1 counts that element's sites, in the structure's order.", "The formation energy is relative to bcc Ba, fcc Ag, α-Ga and fcc Al.", "Our list of phases has no other structure of this formula, so none was compared."], "values": {"formation_energy_eV_per_atom": -0.261, "energy_above_hull_meV_per_atom": 86, "cohesive_energy_eV_per_atom": 3.25, "band_gap_eV": 0.0, "states_at_fermi_level_per_eV_per_atom": 0.53, "unenhanced_sommerfeld_coefficient_mJ_per_K2_per_mol_of_atoms": 1.26, "density_g_per_cm3": 5.49, "volume_Å3_per_atom": 23.47, "magnetic_order": "none", "dimensions_of_bonding": 3, "is_polar": false, "nearest_neighbours_Å": {"Ag–Al": 2.69, "Ga–Al": 2.69, "Ba–Al": 3.51}, "neighbours": {"Ba": "8 Al (4 at 3.51 and 4 at 3.64 Å), 6 Ag (4 at 3.53 and 2 at 3.60 Å) and 2 Ga at 3.60 Å", "Ag1": "4 Al at 2.69 Å, 4 Ga at 3.23 Å and 4 Ba at 3.60 Å [distorted cuboctahedron]", "Ag2": "5 Al (4 at 2.69 and 1 at 2.78 Å) and 4 Ba at 3.53 Å", "Ga": "4 Al at 2.69 Å, 4 Ag at 3.23 Å and 4 Ba at 3.60 Å [distorted cuboctahedron]", "Al1 and Al2": "4 Ag at 2.69 Å, 4 Al at 3.23 Å and 4 Ba at 3.64 Å", "Al3": "3 Ag (2 at 2.69 and 1 at 2.78 Å), 2 Ga at 2.69 Å and 4 Ba at 3.51 Å"}, "lowest_mixture_of_other_formulas": [{"formula": "Ba2Ag5Al5", "space_group": "Amm2", "share_of_atoms": 0.72, "formation_energy_eV_per_atom": -0.306, "structure_is_from": "the Materials Project"}, {"formula": "BaGaAl", "space_group": "P4/nmm", "share_of_atoms": 0.18, "formation_energy_eV_per_atom": -0.458, "structure_is_from": "Alexandria"}, {"formula": "BaGa2Al2", "space_group": "I4/mmm", "share_of_atoms": 0.1, "formation_energy_eV_per_atom": -0.438, "structure_is_from": "the Materials Project"}], "energy_above_that_mixture_meV_per_atom": 86}, "structure": {"cell": {"a": 4.569, "c": 11.243}, "sites": [["Ba", "2g", 0, 0.5, 0.2477], ["Ag", "1a", 0, 0, 0], ["Ag", "2g", 0, 0.5, 0.6267], ["Ga", "1b", 0.5, 0.5, 0], ["Al", "1c", 0.5, 0.5, 0.5], ["Al", "1d", 0, 0, 0.5], ["Al", "2g", 0, 0.5, 0.8744]], "relaxed_in": "r²SCAN", "before_relaxation": {"source": "a calculated one from the Alexandria database", "space_group": "P-4m2", "cell": {"a": 4.639, "c": 11.079}, "sites": [["Ba", "2g", 0, 0.5, 0.2483], ["Ag", "1a", 0, 0, 0], ["Ag", "2g", 0, 0.5, 0.6257], ["Ga", "1b", 0.5, 0.5, 0], ["Al", "1c", 0.5, 0.5, 0.5], ["Al", "1d", 0, 0, 0.5], ["Al", "2g", 0, 0.5, 0.8723]]}}, "notes_on_the_results": {"notes": ["No lower state came from starting with parallel spins."]}, "run_times": {"relaxation_and_ground_state": ["The learned potential PET-MAD, first guess at the structure, which DFT may not use (10 atoms): 8 s on 4 vCPUs (AMD EPYC).", "r²SCAN single point, 5 runs (10 atoms): from 13 s (128 k-points, light settings) to 29 s (384 k-points) on 4 vCPUs (AMD EPYC), summing to 1.7 min.", "r²SCAN relaxation (10 atoms, 192 k-points, 5 steps): 11 s on 16 vCPUs (AMD EPYC).", "r²SCAN single point with band energies (10 atoms, 196 k-points, bands at 93 k-points): 11 s on 16 vCPUs (AMD EPYC).", "Together these used 13 vCPU-minutes."]}}